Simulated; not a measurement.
{"material": "amorphous SiO₂/largely crystalline HfO₂ with an oxide layer of 75% Mo and 25% Ba", "family": "dipole layers between amorphous silica and largely crystalline hafnia", "design": {"dopant": "Mo", "codopant": "Ba", "share": 25}, "added_cations_1e14_per_cm2": {"Ba": 1.81, "Mo": 5.44}, "method": "Learned potentials made this structure. NEP89 quenched the two films, and PET-MAD relaxed them, and then, with every mass set to 25 u, melted the middle of the stack at 5000 K, held it at 3200 K for 4.5 ps, cooled it to 1400 K in 9 ps and then to 100 K, and relaxed it. r²SCAN at 500 eV (PAW, Γ point, dipole correction) then relaxed it for up to 12 steps, towards 0.12 eV/Å. Atoms tagged 0 stayed where the potentials put them, and those tagged 2 moved as one body. The undoped stacks' and crystalline oxides' values were calculated beforehand in the DFT code, with the same PAW files. A threshold shift is the vacuum step of a blank, which is the same stack with a layer of HfO₂, less this stack's.", "check_against_measurements": "This method missed its check: for six elements, differences between mean shifts were 0.32 V off, where 0.25 was allowed and predicting no change gives 0.44. That supports a large change's direction, and not its size. The other quantities are unchecked. No measured shift was compared for Ba. No measured shift was compared for Mo.", "limits": "There is no silicon channel, gate metal or fixed charge, and the layer was put at the interface by hand. The potentials have no explicit long-range electrostatics. PET-MAD's energies favour large dipoles more than r²SCAN's do, so it probably exaggerates differences between layers. The slab's free faces can set its gap. The melt's height is fixed by an assumed volume for each oxide, which the added thickness mostly repeats.", "note": "This is one small glass. Its step scatters from glass to glass by 0.6 to 1.2 V, depending on the layer, so only the mean of many is a prediction. A state's shares are as the DFT code divides it among the atoms, and another division would give other shares.", "zero_of_the_shifts": "The blank only adds HfO₂ to HfO₂, which should shift nothing, yet its vacuum step lies 0.26 ± 0.05 V from that of the stack with no layer, for an unknown cause. So the zero of these shifts is unsure by about that much, and those from the blank were mostly more negative than the measured ones.", "threshold_shift_of_all_cells_V": {"mean": -0.727, "standard_error": 0.089, "cells": 125, "mean_from_the_stack_with_no_layer": -0.458}, "r2SCAN": {"vacuum_step_hafnia_less_silica_eV": -1.079, "slab_gap_eV": 2.54, "highest_filled_state_shares": {"Si": 0.0, "O": 0.95, "Hf": 0.04, "Mo": 0.0, "Ba": 0.0}, "lowest_empty_state_shares": {"Si": 0.01, "O": 0.36, "Hf": 0.03, "Mo": 0.6, "Ba": 0.0}, "threshold_shift_V": 0.118, "largest_force_left_eV_per_angstrom": 0.109, "dopants": {"Ba": {"effective_coordination_number": 5.75, "oxygen_bond_angstrom": 2.749, "share_of_its_oxygens_on_Si": 0.14, "share_of_its_oxygens_on_Hf": 0.71}, "Mo": {"effective_coordination_number": 4.11, "oxygen_bond_angstrom": 1.804, "share_of_its_oxygens_on_Si": 0.11, "share_of_its_oxygens_on_Hf": 0.63}}, "Si_O_Si_bridges": 43, "oxygens_on_one_Si": 10, "O_O_bonds": 0}, "structure_from_the_learned_potentials": {"cell_angstrom": [10.5, 10.5, 31.0], "elements": "Si O Si O O Si Si O Si O O O O Si O Si O O O O Si O Si O O Si Si Si O O O O Si O O Si O O O Si O O O Si O Si O O O O O O O Si Si O O O O O O O Si Si Si O Si O O Si O O Hf Hf Hf Hf Hf O O O Hf Hf O Hf Hf O O O O O O Hf O O O O O O Hf Hf O Hf O O O O O O Hf O O O Hf O Hf O Hf Hf O O O O O Hf O Hf O O O O O Hf Hf O Hf Hf O O O O O O O O O O O Mo O O Mo O O O O O O O Ba Mo Mo O O O O Mo Mo O Ba O O O", "tags": "1111001010010000000001011110000101010010101000101011001100011111111100112221222221112211211212121111121211121212221211212212121212211221211121221111111111111111111111111111", "positions_angstrom": [[7.141, 4.76, 9.294], [4.718, 2.501, 12.03], [0.676, 1.528, 11.479], [2.211, 1.584, 12.014], [0.617, 8.298, 5.936], [5.634, 7.336, 8.617], [5.273, 3.984, 11.623], [6.863, 6.361, 9.067], [0.155, 9.792, 18.267], [8.092, 10.269, 8.013], [0.619, 5.64, 6.072], [4.923, 8.13, 9.857], [3.835, 1.949, 5.446], [0.667, 4.243, 6.902], [4.625, 6.351, 7.791], [8.202, 0.136, 6.418], [4.425, 3.103, 7.688], [7.179, 9.641, 5.606], [0.771, 4.534, 8.501], [8.822, 2.155, 8.647], [4.677, 1.736, 8.526], [5.89, 4.068, 10.101], [8.435, 2.931, 7.28], [2.451, 9.176, 9.941], [6.462, 4.315, 12.704], [4.384, 6.582, 12.557], [3.709, 1.399, 11.369], [1.352, 7.004, 6.532], [7.817, 1.752, 6.295], [5.42, 7.312, 5.445], [9.778, 3.491, 6.58], [10.353, 8.854, 10.388], [3.579, 0.453, 6.089], [9.052, 4.667, 12.866], [2.006, 3.444, 6.469], [3.803, 8.88, 10.779], [9.753, 10.49, 5.938], [1.272, 7.04, 8.166], [3.502, 7.823, 11.972], [5.799, 8.831, 6.011], [4.228, 10.34, 11.437], [2.869, 7.014, 5.984], [0.012, 3.007, 11.281], [7.788, 0.97, 9.061], [6.238, 1.427, 8.85], [0.658, 9.84, 6.434], [8.406, 4.404, 10.298], [2.009, 0.063, 5.879], [9.464, 6.642, 9.118], [0.725, 9.852, 8.043], [8.083, 0.467, 10.557], [8.113, 7.432, 17.393], [3.978, 0.544, 7.667], [3.627, 3.347, 6.292], [9.834, 7.334, 10.583], [0.775, 0.764, 10.075], [5.976, 8.555, 7.604], [4.214, 4.76, 5.693], [7.401, 4.099, 7.803], [8.753, 7.215, 11.719], [7.507, 10.447, 13.091], [3.728, 1.841, 9.821], [9.075, 3.687, 11.592], [0.487, 6.0, 9.105], [8.445, 0.767, 12.104], [4.171, 5.171, 11.745], [0.972, 9.734, 9.606], [8.823, 2.33, 14.831], [4.566, 9.791, 5.528], [4.319, 6.324, 6.188], [10.071, 0.688, 12.385], [0.696, 6.325, 10.699], [6.772, 4.566, 24.024], [9.36, 2.813, 25.122], [4.109, 9.815, 25.115], [9.549, 1.13, 16.413], [9.362, 9.813, 25.12], [8.213, 1.066, 25.548], [5.363, 6.314, 23.539], [2.642, 6.315, 23.735], [1.526, 4.566, 24.026], [10.251, 3.75, 18.284], [3.157, 2.112, 17.432], [0.336, 3.05, 21.362], [9.359, 6.312, 25.121], [5.403, 4.569, 25.498], [6.627, 4.572, 21.993], [8.42, 4.919, 18.46], [0.153, 8.068, 25.488], [6.421, 7.953, 21.99], [6.768, 3.128, 19.938], [1.526, 8.066, 24.018], [1.075, 10.184, 19.549], [8.212, 4.566, 25.55], [9.167, 10.497, 18.271], [0.152, 4.561, 25.496], [9.014, 0.245, 20.918], [10.292, 5.665, 17.026], [7.267, 9.31, 14.727], [7.712, 6.269, 13.117], [0.888, 8.07, 21.767], [6.775, 8.061, 24.02], [3.849, 6.341, 14.066], [2.639, 2.818, 23.738], [9.236, 3.007, 20.086], [0.432, 5.22, 19.523], [1.176, 1.185, 21.87], [0.114, 2.808, 23.54], [5.365, 2.945, 21.375], [7.893, 6.312, 23.728], [3.622, 0.075, 20.849], [5.36, 2.824, 23.539], [6.776, 1.066, 24.02], [2.639, 9.816, 23.727], [0.212, 9.982, 21.422], [5.402, 1.067, 25.487], [7.95, 4.801, 20.464], [5.265, 9.687, 21.385], [8.213, 8.059, 25.548], [1.468, 4.59, 21.904], [7.888, 2.818, 23.733], [2.962, 8.07, 25.545], [6.364, 0.984, 18.489], [4.11, 2.817, 25.125], [1.13, 2.549, 19.453], [1.523, 1.066, 24.021], [6.124, 9.254, 19.6], [2.962, 1.064, 25.546], [2.733, 7.78, 16.089], [0.111, 9.817, 23.534], [5.403, 8.066, 25.491], [8.019, 1.352, 19.488], [2.786, 1.216, 19.407], [2.962, 4.569, 25.555], [4.111, 6.316, 25.124], [0.227, 6.172, 21.331], [5.362, 9.812, 23.532], [2.111, 0.937, 14.851], [9.026, 6.765, 20.17], [9.413, 4.695, 21.835], [0.118, 6.311, 23.541], [6.236, 1.05, 21.735], [0.153, 1.061, 25.494], [7.885, 9.813, 23.738], [2.94, 3.568, 15.037], [4.645, 5.638, 16.588], [6.199, 6.077, 19.985], [4.31, 7.116, 15.743], [5.963, 6.94, 12.495], [4.012, 2.626, 20.002], [9.352, 6.641, 18.22], [8.118, 2.417, 12.221], [5.575, 8.137, 14.877], [9.002, 10.022, 15.425], [0.068, 8.175, 18.186], [7.52, 4.878, 14.995], [8.677, 2.386, 17.726], [4.066, 7.724, 21.106], [0.384, 8.248, 15.167], [5.505, 9.767, 17.949], [7.468, 3.326, 14.185], [5.08, 8.128, 17.365], [4.234, 4.916, 21.513], [8.309, 7.629, 14.393], [6.136, 2.539, 14.913], [5.194, 6.412, 21.417], [2.216, 2.296, 15.89], [6.353, 10.162, 16.34], [5.591, 3.413, 17.527], [0.737, 10.488, 16.927], [0.486, 2.756, 16.548], [3.858, 10.357, 18.156]]}, "structure_after_r2SCAN": {"cell_angstrom": [10.5, 10.5, 31.0], "elements": "Si O Si O O Si Si O Si O O O O Si O Si O O O O Si O Si O O Si Si Si O O O O Si O O Si O O O Si O O O Si O Si O O O O O O O Si Si O O O O O O O Si Si Si O Si O O Si O O Hf Hf Hf Hf Hf O O O Hf Hf O Hf Hf O O O O O O Hf O O O O O O Hf Hf O Hf O O O O O O Hf O O O Hf O Hf O Hf Hf O O O O O Hf O Hf O O O O O Hf Hf O Hf Hf O O O O O O O O O O O Mo O O Mo O O O O O O O Ba Mo Mo O O O O Mo Mo O Ba O O O", "tags": "1111001010010000000001011110000101010010101000101011001100011111111100112221222221112211211212121111121211121212221211212212121212211221211121221111111111111111111111111111", "positions_angstrom": [[7.145, 4.771, 9.3], [4.747, 2.598, 12.056], [0.747, 1.627, 11.419], [2.26, 1.652, 12.001], [0.617, 8.298, 5.936], [5.634, 7.336, 8.617], [5.336, 4.087, 11.716], [6.863, 6.361, 9.067], [0.612, 10.302, 18.241], [8.092, 10.269, 8.013], [0.619, 5.64, 6.072], [4.936, 8.151, 9.853], [3.835, 1.949, 5.446], [0.667, 4.243, 6.902], [4.625, 6.351, 7.791], [8.202, 0.136, 6.418], [4.425, 3.103, 7.688], [7.179, 9.641, 5.606], [0.771, 4.534, 8.501], [8.822, 2.155, 8.647], [4.677, 1.736, 8.526], [5.901, 4.138, 10.167], [8.435, 2.931, 7.28], [2.482, 9.216, 9.978], [6.566, 4.391, 12.743], [4.54, 6.749, 12.702], [3.769, 1.473, 11.386], [1.352, 7.004, 6.532], [7.817, 1.752, 6.295], [5.42, 7.312, 5.445], [9.778, 3.491, 6.58], [10.392, 8.91, 10.384], [3.579, 0.453, 6.089], [9.12, 4.806, 12.803], [2.006, 3.444, 6.469], [3.855, 8.938, 10.792], [9.753, 10.49, 5.938], [1.272, 7.04, 8.166], [3.608, 7.915, 12.027], [5.799, 8.831, 6.011], [4.283, 10.41, 11.426], [2.869, 7.014, 5.984], [0.085, 3.11, 11.234], [7.788, 0.97, 9.061], [6.238, 1.427, 8.85], [0.658, 9.84, 6.434], [8.45, 4.435, 10.248], [2.009, 0.063, 5.879], [9.468, 6.702, 9.055], [0.725, 9.852, 8.043], [8.084, 0.518, 10.579], [8.635, 8.018, 17.226], [3.978, 0.544, 7.667], [3.627, 3.347, 6.292], [9.824, 7.4, 10.518], [0.844, 0.837, 10.027], [5.976, 8.555, 7.604], [4.214, 4.76, 5.693], [7.401, 4.099, 7.803], [8.704, 7.298, 11.609], [7.698, 10.569, 13.182], [3.759, 1.884, 9.831], [9.145, 3.788, 11.558], [0.469, 6.008, 9.092], [8.535, 0.871, 12.097], [4.281, 5.305, 11.956], [1.014, 9.786, 9.604], [9.094, 2.621, 14.792], [4.566, 9.791, 5.528], [4.319, 6.324, 6.188], [10.16, 0.787, 12.326], [0.646, 6.347, 10.683], [7.14, 5.22, 24.004], [9.728, 3.467, 25.103], [4.477, 10.469, 25.096], [9.971, 1.558, 16.383], [9.73, 10.466, 25.1], [8.581, 1.72, 25.528], [5.731, 6.968, 23.52], [3.01, 6.969, 23.715], [1.894, 5.22, 24.007], [10.685, 4.273, 18.226], [3.577, 2.758, 17.43], [0.744, 3.698, 21.311], [9.727, 6.965, 25.102], [5.772, 5.222, 25.479], [7.048, 5.203, 21.96], [8.838, 5.483, 18.385], [0.521, 8.722, 25.469], [6.825, 8.586, 21.966], [7.172, 3.717, 19.908], [1.894, 8.72, 23.999], [1.499, 10.766, 19.522], [8.58, 5.22, 25.531], [9.612, 10.995, 18.239], [0.52, 5.215, 25.477], [9.417, 0.802, 20.874], [10.792, 6.198, 17.006], [7.784, 9.514, 14.875], [7.887, 6.493, 13.204], [1.259, 8.697, 21.742], [7.143, 8.715, 24.001], [4.093, 6.736, 14.261], [3.007, 3.472, 23.719], [9.633, 3.594, 20.052], [0.808, 5.739, 19.524], [1.565, 1.838, 21.849], [0.482, 3.462, 23.521], [5.767, 3.579, 21.354], [8.262, 6.966, 23.709], [4.02, 0.65, 20.807], [5.728, 3.478, 23.52], [7.144, 1.72, 24.001], [3.007, 10.47, 23.708], [0.629, 10.62, 21.401], [5.77, 1.721, 25.468], [8.357, 5.386, 20.414], [5.675, 10.325, 21.379], [8.581, 8.712, 25.528], [1.862, 5.24, 21.884], [8.256, 3.471, 23.714], [3.33, 8.723, 25.526], [6.817, 1.562, 18.397], [4.478, 3.471, 25.105], [1.536, 3.124, 19.399], [1.891, 1.719, 24.001], [6.594, 9.901, 19.618], [3.33, 1.718, 25.527], [3.2, 8.45, 16.15], [0.479, 10.471, 23.515], [5.771, 8.72, 25.472], [8.436, 1.915, 19.437], [3.214, 1.797, 19.351], [3.33, 5.223, 25.536], [4.479, 6.97, 25.105], [0.61, 6.792, 21.299], [5.73, 10.465, 23.512], [2.764, 1.459, 14.862], [9.427, 7.35, 20.08], [9.802, 5.321, 21.805], [0.486, 6.965, 23.522], [6.623, 1.686, 21.734], [0.521, 1.715, 25.475], [8.253, 10.467, 23.719], [3.334, 4.133, 14.995], [4.781, 6.112, 16.866], [6.626, 6.697, 19.952], [4.67, 7.542, 15.903], [6.112, 7.092, 12.597], [4.407, 3.205, 20.009], [9.782, 7.174, 18.159], [8.221, 2.519, 12.218], [6.168, 8.214, 15.091], [9.497, 10.359, 15.429], [0.543, 8.68, 18.195], [7.694, 5.094, 15.003], [9.154, 2.892, 17.694], [4.482, 8.351, 21.059], [0.869, 8.547, 15.171], [5.924, 10.282, 17.961], [7.656, 3.522, 14.185], [5.446, 8.63, 17.502], [4.664, 5.546, 21.489], [8.781, 7.853, 14.313], [6.388, 2.711, 14.977], [5.615, 7.05, 21.379], [2.668, 2.84, 15.861], [6.82, 10.516, 16.369], [6.04, 3.955, 17.507], [1.191, 10.985, 16.892], [0.884, 3.218, 16.449], [4.304, 10.98, 18.072]]}, "run_times": ["melt and quench of 2 cells with the learned potential PET-MAD, 64 runs (172 atoms): 2,215 to 5,011 s each on 4 vCPUs (AMD EPYC, Intel Xeon).", "r²SCAN relaxation, 128 runs (172 atoms): 112 to 2,247 s each on 16 vCPUs (AMD EPYC, Intel Xeon).", "HSE06 single point, 4 runs (172 atoms): 556 to 752 s each on 16 vCPUs (AMD EPYC, Intel Xeon)."]}